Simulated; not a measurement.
{"material": "amorphous SiO₂/largely crystalline HfO₂ with an oxide layer of 50% Eu and 50% Nb", "family": "dipole layers between amorphous silica and largely crystalline hafnia", "design": {"dopant": "Eu", "codopant": "Nb", "share": 50}, "added_cations_1e14_per_cm2": {"Eu": 3.63, "Nb": 3.63}, "method": "Learned potentials made this structure. NEP89 quenched the two films, and PET-MAD relaxed them, and then, with every mass set to 25 u, melted the middle of the stack at 5000 K, held it at 3200 K for 4.5 ps, cooled it to 1400 K in 9 ps and then to 100 K, and relaxed it. r²SCAN in VASP at 420 eV (PAW, Γ point, dipole correction) then relaxed it for up to 12 steps, towards 0.12 eV/Å. Atoms tagged 0 stayed where the potentials put them, and those tagged 2 moved as one body. A threshold shift is the vacuum step of a blank, which is the same stack with a layer of HfO₂, less this stack's. The learned potential is poor for open 4f shells, so it melted Y in place of Eu, and only the DFT relaxation tells the two apart. There Eu is trivalent, with its 4f electrons held in the core, so their levels are left out of the gap. Our DFT code has no PAW file of Eu, Gd or Yb with 4f in the core, so VASP calculated these cells. The undoped ones are our DFT code's.", "check_against_measurements": "This method missed its check: for six elements, differences between mean shifts were 0.32 V off, where 0.25 was allowed and predicting no change gives 0.44. That supports a large change's direction, and not its size. The other quantities are unchecked. No measured shift was compared for Eu. No measured shift was compared for Nb.", "limits": "There is no silicon channel, gate metal or fixed charge, and the layer was put at the interface by hand. The potentials have no explicit long-range electrostatics. PET-MAD's energies favour large dipoles more than r²SCAN's do, so it probably exaggerates differences between layers. The slab's free faces can set its gap. The melt's height is fixed by an assumed volume for each oxide, which the added thickness mostly repeats.", "note": "This is one small glass. Its step scatters from glass to glass by 0.6 to 1.2 V, depending on the layer, so only the mean of many is a prediction. A state's shares are of its weight inside VASP's PAW spheres, and another division would give other shares.", "zero_of_the_shifts": "The blank only adds HfO₂ to HfO₂, which should shift nothing, yet its vacuum step lies 0.26 ± 0.05 V from that of the stack with no layer, for an unknown cause. So the zero of these shifts is unsure by about that much, and those from the blank were mostly more negative than the measured ones. This layer's mean shift is negative from the blank and positive from the stack with no layer, so the calculation doesn't show which way it moves a threshold.", "threshold_shift_of_all_cells_V": {"mean": -0.213, "standard_error": 0.067, "cells": 127, "mean_from_the_stack_with_no_layer": 0.052}, "r2SCAN": {"vacuum_step_hafnia_less_silica_eV": -0.444, "slab_gap_eV": 3.237, "highest_filled_state_shares": {"O": 0.95, "Si": 0.0, "Hf": 0.05, "Nb": 0.0, "Eu": 0.0}, "lowest_empty_state_shares": {"O": 0.14, "Si": 0.01, "Hf": 0.0, "Nb": 0.83, "Eu": 0.02}, "threshold_shift_V": -1.251, "largest_force_left_eV_per_angstrom": 0.203, "dopants": {"Eu": {"effective_coordination_number": 5.46, "oxygen_bond_angstrom": 2.32, "share_of_its_oxygens_on_Si": 0.22, "share_of_its_oxygens_on_Hf": 0.5}, "Nb": {"effective_coordination_number": 5.13, "oxygen_bond_angstrom": 1.969, "share_of_its_oxygens_on_Si": 0.15, "share_of_its_oxygens_on_Hf": 0.6}}, "Si_O_Si_bridges": 46, "oxygens_on_one_Si": 4, "O_O_bonds": 0}, "structure_from_the_learned_potentials": {"cell_angstrom": [10.5, 10.5, 30.0], "elements": "O O O O O Si Si O O O O O O O Si O O Si O O O Si Si Si Si O O Si O O O Si O Si O O O O O O O Si O O O Si O Si O O Si Si O O Si O Si O O Si Si O O O Si O Si O O Si O Si O O O O Hf Hf O Hf Hf O O O O O O O O Hf O O Hf Hf O Hf O Hf Hf O O O Hf O Hf Hf O Hf O Hf O O O O Hf O Hf Hf O Hf O Hf O Hf O O O O O O O O O O O O O O O Hf Hf Hf O O O Nb Nb Eu O O Nb O O O O O O O O Nb O O Eu Eu O Eu O O", "tags": "000100001100000111100001011101001111100100100110101111101101001110011110211212212211111222212122211111211222112122121222111211122212112221212112111111111111111111111111", "positions_angstrom": [[8.595, 2.858, 5.46], [7.49, 2.323, 7.77], [4.572, 2.184, 8.055], [4.284, 6.611, 12.34], [8.938, 7.068, 8.711], [7.246, 3.088, 6.361], [4.482, 1.883, 6.465], [7.182, 4.684, 6.644], [7.961, 3.042, 11.994], [4.742, 0.229, 9.734], [0.291, 10.341, 8.124], [3.583, 8.041, 6.008], [9.866, 8.601, 6.418], [5.073, 6.066, 6.572], [10.054, 2.414, 6.062], [9.988, 4.674, 11.825], [1.915, 5.53, 12.38], [4.634, 1.847, 9.626], [3.261, 2.344, 10.344], [5.875, 2.416, 5.781], [7.478, 7.368, 6.61], [3.532, 6.531, 6.612], [8.811, 2.454, 8.692], [4.311, 8.222, 12.122], [6.568, 6.095, 7.147], [8.776, 3.771, 9.6], [2.329, 0.032, 10.672], [4.27, 2.766, 13.463], [2.935, 6.519, 8.133], [3.437, 5.115, 10.214], [10.207, 0.818, 5.724], [3.209, 9.513, 6.596], [4.147, 4.017, 12.424], [10.036, 8.847, 11.961], [0.491, 9.763, 12.853], [3.271, 1.561, 12.874], [8.989, 1.147, 9.614], [2.65, 5.409, 5.798], [6.499, 6.269, 8.768], [5.926, 2.417, 10.45], [4.184, 0.282, 6.22], [2.167, 3.931, 6.339], [0.984, 5.724, 9.877], [8.343, 9.506, 8.237], [10.048, 2.59, 7.672], [7.645, 6.86, 9.753], [5.781, 2.165, 13.159], [9.527, 10.202, 9.134], [7.846, 5.745, 10.935], [0.786, 3.398, 5.636], [3.494, 5.31, 11.811], [2.355, 1.518, 11.458], [9.96, 9.349, 10.423], [3.877, 8.417, 10.566], [0.576, 5.826, 11.436], [2.064, 4.099, 7.974], [3.446, 9.747, 9.748], [10.46, 4.368, 14.749], [1.741, 9.798, 6.0], [8.576, 4.294, 11.095], [8.673, 8.107, 7.442], [3.147, 9.31, 8.198], [0.054, 7.274, 11.936], [5.78, 8.794, 12.498], [7.147, 9.241, 11.77], [3.262, 2.797, 5.935], [2.335, 5.307, 9.044], [7.21, 8.279, 10.431], [7.14, 0.391, 11.676], [6.677, 1.956, 11.826], [8.519, 8.88, 12.566], [0.245, 10.005, 6.534], [3.981, 2.594, 24.473], [5.175, 2.528, 20.888], [0.975, 0.915, 14.934], [1.539, 2.594, 24.534], [9.005, 0.848, 20.466], [2.688, 4.343, 24.108], [9.189, 7.843, 22.519], [1.269, 9.565, 19.203], [0.1, 6.092, 23.009], [9.229, 9.598, 24.47], [2.493, 6.167, 20.339], [2.646, 2.644, 20.588], [9.121, 9.012, 16.07], [5.156, 9.532, 20.854], [7.845, 9.638, 20.791], [9.229, 2.597, 24.472], [6.787, 2.595, 24.527], [2.687, 0.843, 24.107], [6.468, 0.846, 22.709], [10.248, 4.219, 18.788], [7.934, 4.345, 24.101], [3.71, 4.47, 20.301], [1.539, 9.591, 24.532], [0.102, 2.595, 23.004], [9.191, 0.851, 22.516], [6.46, 2.44, 19.27], [3.781, 0.869, 20.412], [0.198, 6.286, 16.773], [7.771, 0.837, 18.653], [10.376, 0.841, 19.021], [2.688, 7.842, 24.11], [2.413, 0.863, 18.782], [1.105, 2.654, 19.221], [5.35, 6.095, 22.999], [6.464, 4.346, 22.71], [7.935, 7.844, 24.102], [2.671, 8.112, 18.588], [1.92, 6.253, 18.298], [3.941, 0.846, 22.522], [7.872, 2.585, 20.67], [6.788, 6.096, 24.525], [3.981, 9.598, 24.479], [9.122, 7.779, 20.426], [3.939, 7.849, 22.522], [3.952, 7.764, 20.239], [7.938, 0.846, 24.099], [1.216, 0.844, 22.718], [0.103, 9.593, 23.003], [10.154, 6.073, 20.934], [8.949, 4.452, 20.325], [0.11, 7.724, 18.846], [5.35, 2.595, 23.0], [5.252, 0.743, 18.97], [7.61, 4.033, 18.54], [10.372, 2.631, 20.873], [1.214, 4.346, 22.722], [1.541, 6.092, 24.54], [3.984, 6.095, 24.476], [8.268, 8.544, 18.595], [6.789, 9.596, 24.527], [3.653, 2.306, 17.074], [10.399, 9.524, 20.824], [9.186, 4.351, 22.517], [3.937, 4.349, 22.52], [9.229, 6.094, 24.481], [5.102, 6.009, 20.792], [1.216, 7.839, 22.721], [6.528, 9.628, 19.309], [5.35, 9.596, 23.004], [6.224, 5.806, 18.474], [1.063, 10.03, 17.182], [6.466, 7.846, 22.71], [3.967, 3.421, 14.89], [4.022, 4.22, 16.883], [9.269, 7.625, 17.22], [10.273, 2.462, 13.82], [2.672, 5.5, 16.328], [5.075, 3.883, 18.779], [1.931, 9.719, 14.232], [1.374, 8.187, 14.954], [3.246, 8.96, 13.069], [8.939, 2.275, 15.662], [5.684, 4.927, 16.58], [5.65, 7.865, 18.884], [4.078, 5.937, 18.33], [2.702, 9.591, 20.615], [0.822, 2.337, 17.108], [2.253, 1.062, 16.701], [3.22, 10.431, 15.492], [7.81, 6.185, 19.945], [9.307, 4.211, 16.736], [1.312, 5.991, 14.803], [0.947, 2.098, 11.908], [9.567, 0.622, 16.88], [2.392, 4.195, 18.59], [7.959, 6.292, 17.061]]}, "structure_after_r2SCAN": {"cell_angstrom": [10.5, 10.5, 30.0], "elements": "O O O O O Si Si O O O O O O O Si O O Si O O O Si Si Si Si O O Si O O O Si O Si O O O O O O O Si O O O Si O Si O O Si Si O O Si O Si O O Si Si O O O Si O Si O O Si O Si O O O O Hf Hf O Hf Hf O O O O O O O O Hf O O Hf Hf O Hf O Hf Hf O O O Hf O Hf Hf O Hf O Hf O O O O Hf O Hf Hf O Hf O Hf O Hf O O O O O O O O O O O O O O O Hf Hf Hf O O O Nb Nb Eu O O Nb O O O O O O O O Nb O O Eu Eu O Eu O O", "tags": "000100001100000111100001011101001111100100100110101111101101001110011110211212212211111222212122211111211222112122121222111211122212112221212112111111111111111111111111", "positions_angstrom": [[8.595, 2.858, 5.46], [7.49, 2.323, 7.77], [4.572, 2.184, 8.055], [4.555, 6.29, 12.122], [8.938, 7.068, 8.711], [7.246, 3.088, 6.361], [4.482, 1.883, 6.465], [7.182, 4.684, 6.644], [7.876, 3.02, 11.921], [4.832, 0.134, 9.67], [0.291, 10.341, 8.124], [3.583, 8.041, 6.008], [9.866, 8.601, 6.418], [5.073, 6.066, 6.572], [10.054, 2.414, 6.062], [10.029, 4.57, 11.802], [1.987, 5.418, 12.277], [4.614, 1.745, 9.595], [3.202, 2.11, 10.313], [5.875, 2.416, 5.781], [7.478, 7.368, 6.61], [3.532, 6.531, 6.612], [8.811, 2.454, 8.692], [4.479, 7.902, 11.946], [6.568, 6.095, 7.147], [8.785, 3.774, 9.586], [2.457, -0.299, 10.679], [4.237, 2.446, 13.409], [2.935, 6.519, 8.133], [3.464, 4.915, 10.137], [10.207, 0.818, 5.724], [3.209, 9.513, 6.596], [3.931, 3.805, 12.541], [10.04, 8.698, 11.928], [0.562, 9.359, 12.982], [3.28, 1.26, 12.802], [8.982, 1.145, 9.608], [2.65, 5.409, 5.798], [6.499, 6.269, 8.768], [5.864, 2.365, 10.433], [4.184, 0.282, 6.22], [2.167, 3.931, 6.339], [1.002, 5.704, 9.861], [8.343, 9.506, 8.237], [10.048, 2.59, 7.672], [7.666, 6.815, 9.757], [5.776, 2.02, 13.108], [9.527, 10.202, 9.134], [7.875, 5.71, 10.94], [0.786, 3.398, 5.636], [3.533, 5.106, 11.728], [2.362, 1.186, 11.399], [9.964, 9.379, 10.455], [4.168, 8.212, 10.385], [0.603, 5.726, 11.432], [2.064, 4.099, 7.974], [3.603, 9.571, 9.715], [10.984, 3.084, 14.81], [1.741, 9.798, 6.0], [8.594, 4.246, 11.106], [8.673, 8.107, 7.442], [3.147, 9.31, 8.198], [-0.042, 7.144, 11.783], [5.808, 8.659, 12.48], [7.166, 9.184, 11.765], [3.262, 2.797, 5.935], [2.335, 5.307, 9.044], [7.256, 8.241, 10.426], [7.141, 0.323, 11.626], [6.678, 1.892, 11.764], [8.54, 8.866, 12.579], [0.245, 10.005, 6.534], [4.628, 1.226, 24.49], [5.807, 1.164, 20.923], [1.314, -0.242, 15.164], [2.186, 1.225, 24.55], [9.601, -0.484, 20.52], [3.335, 2.975, 24.125], [9.835, 6.474, 22.536], [1.864, 8.253, 19.223], [0.747, 4.724, 23.026], [9.876, 8.23, 24.486], [3.114, 4.834, 20.497], [3.266, 1.288, 20.605], [9.6, 7.732, 16.014], [5.772, 8.178, 20.886], [8.454, 8.301, 20.836], [9.875, 1.229, 24.489], [7.434, 1.227, 24.543], [3.334, -0.526, 24.124], [7.115, -0.523, 22.725], [10.813, 2.911, 18.888], [8.581, 2.976, 24.117], [4.325, 3.14, 20.368], [2.186, 8.223, 24.549], [0.749, 1.226, 23.02], [9.838, -0.517, 22.532], [7.036, 1.112, 19.31], [4.395, -0.466, 20.444], [0.683, 4.972, 16.809], [8.349, -0.483, 18.729], [10.993, -0.49, 19.104], [3.334, 6.473, 24.126], [3.037, -0.433, 18.757], [1.684, 1.337, 19.301], [5.997, 4.727, 23.016], [7.111, 2.977, 22.726], [8.582, 6.476, 24.118], [3.212, 6.737, 18.693], [2.312, 4.962, 18.538], [4.587, -0.523, 22.538], [8.485, 1.25, 20.688], [7.435, 4.727, 24.542], [4.628, 8.229, 24.496], [9.732, 6.457, 20.468], [4.586, 6.481, 22.539], [4.557, 6.399, 20.277], [8.584, -0.523, 24.116], [1.863, -0.524, 22.734], [0.75, 8.224, 23.019], [10.783, 4.732, 20.943], [9.524, 3.136, 20.406], [0.68, 6.402, 18.881], [5.997, 1.226, 23.017], [5.84, -0.597, 18.995], [8.126, 2.769, 18.655], [10.979, 1.277, 20.925], [1.861, 2.977, 22.739], [2.188, 4.724, 24.557], [4.63, 4.727, 24.493], [8.896, 7.303, 18.639], [7.436, 8.227, 24.544], [4.135, 1.164, 16.798], [11.026, 8.166, 20.848], [9.832, 2.983, 22.534], [4.584, 2.981, 22.536], [9.876, 4.726, 24.498], [5.771, 4.644, 20.838], [1.863, 6.471, 22.737], [7.126, 8.3, 19.368], [5.996, 8.228, 23.02], [6.817, 4.519, 18.604], [1.587, 8.668, 17.211], [7.113, 6.478, 22.727], [3.9, 2.936, 14.9], [4.478, 3.13, 17.047], [9.804, 6.353, 17.202], [10.586, 1.163, 13.908], [3.169, 4.567, 16.693], [5.578, 2.462, 18.796], [2.063, 8.604, 14.266], [1.625, 6.902, 14.703], [3.205, 8.395, 12.771], [9.296, 1.037, 15.801], [6.163, 3.768, 16.67], [6.266, 6.541, 18.925], [4.694, 4.604, 18.623], [3.321, 8.295, 20.606], [1.338, 1.083, 17.236], [2.758, -0.182, 16.74], [3.557, 9.162, 15.36], [8.432, 4.896, 20.012], [9.8, 2.97, 16.822], [1.985, 4.622, 14.86], [0.899, 1.609, 11.808], [10.016, -0.688, 16.97], [2.929, 2.919, 18.688], [8.449, 5.029, 17.148]]}, "run_times": ["melt and quench of 2 cells with the learned potential PET-MAD, 64 runs (168 atoms): 2,501 to 6,194 s each on 4 vCPUs (AMD EPYC, Intel Xeon).", "r²SCAN relaxation in VASP, 128 runs (168 atoms): 1,434 to 18,487 s each on 16 vCPUs (AMD EPYC, Intel Xeon).", "HSE06 single point in VASP, 4 runs (168 atoms): 1,682 to 2,807 s each on 16 vCPUs (AMD EPYC, Intel Xeon)."]}